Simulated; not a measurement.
{"formula": "Ag2TeSeS2", "space_group": "Cc", "property": "second-order optical susceptibility", "method": {"name": "r²SCAN perturbation theory to third order, for the electrons at low frequency with the ions held, on the structure from r²SCAN+rVV10", "program": "The DFT code, with our own scripts for the figures over directions", "known_error": "In our tests on CdTe, ZnGeP₂, GaAs and ZnO, whose gaps in r²SCAN are under 1.5 eV, the largest entries were 1.2, 1.2, 1.35 and 3.2 times those measured with infrared light (ZnO's by Zu et al., arXiv:2304.14532), and a smaller entry was far rougher."}, "notes": ["The response has local fields but no excitons, and keeps r²SCAN's own gap, which is about 1.3 eV on its k-mesh, though a mesh can miss the band edges.", "d is half of χ⁽²⁾, in Voigt's notation with x along a, y along b and z normal to both. Symmetry, and Kleinman's at low frequency, gives the entries that aren't listed, and all change sign in the inverted crystal.", "A powder's d is Kurtz and Perry's root mean square over orientations, which ignores phase matching. The largest d is a size, without its sign.", "The values leave out spin–orbit coupling.", "The remaining notes are on the crystal's structure and ground state.", "r²SCAN+rVV10 puts Cu's and Ag's filled d levels too high, so such a compound's gap is typically 0.6 to 1.1 eV too narrow, and can close."], "values": {"powder_d_pm_per_V": 71.0, "largest_d_with_pump_and_harmonic_polarised_alike_pm_per_V": 141, "light_polarised_for_that_d": "at θ = 32° from z and φ = 180° from x", "d_pm_per_V": {"d13": 74.1, "d33": -60.8, "d32": -39.6, "d31": -34.2, "d11": -31.9, "d12": 21.8}, "refractive_indices_for_light_polarised": {"at θ = 4° from z and φ = 180° from x": 2.984, "at θ = 86° from z and φ = 0° from x": 3.191, "along b": 3.192}, "miller_ratio_pm_per_V": 0.106}, "structure": {"cell": {"a": 6.914, "b": 11.698, "c": 7.615, "beta": 113.77}, "sites": [["Ag", "4a", 0, 0.0663, 0], ["Ag", "4a", 0.0066, 0.2803, 0.4953], ["Te", "4a", 0.0223, 0.4003, 0.9991], ["Se", "4a", 0.2694, 0.116, 0.6681], ["S", "4a", 0.2272, 0.2358, 0.1386], ["S", "4a", 0.2601, 0.4576, 0.698]], "relaxed_in": "r²SCAN+rVV10", "starting_structure": "a calculated one from the Open Quantum Materials Database"}, "ground_state": {"method": "r²SCAN+rVV10", "program": "dft", "energy_above_hull_meV_per_atom": 4, "magnetic_order": "none"}, "notes_on_the_results": {"notes": ["Miller's ratio is the powder's d over the cube of the mean linear susceptibility. The run bounds its own numerical error at 0.34 pm/V in an entry of d."]}, "run_times": {"this_property": ["r²SCAN DFPT Raman tensors and χ⁽²⁾ with their ground state (12 atoms, 48 k-points, 180-point k-mesh for the density and further k-points of its own for the field's response): 12 min on 16 vCPUs (Intel Xeon)."]}}